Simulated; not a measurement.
{"material": "amorphous SiO₂/largely crystalline HfO₂ with an oxide layer of 75% Ti and 25% Te", "family": "dipole layers between amorphous silica and largely crystalline hafnia", "design": {"dopant": "Ti", "codopant": "Te", "share": 25}, "added_cations_1e14_per_cm2": {"Te": 1.81, "Ti": 5.44}, "method": "Learned potentials made this structure. NEP89 quenched the two films, and PET-MAD relaxed them, and then, with every mass set to 25 u, melted the middle of the stack at 5000 K, held it at 3200 K for 4.5 ps, cooled it to 1400 K in 9 ps and then to 100 K, and relaxed it. r²SCAN at 500 eV (PAW, Γ point, dipole correction) then relaxed it for up to 12 steps, towards 0.12 eV/Å. Atoms tagged 0 stayed where the potentials put them, and those tagged 2 moved as one body. The undoped stacks' and crystalline oxides' values were calculated beforehand in the DFT code, with the same PAW files. A threshold shift is the vacuum step of a blank, which is the same stack with a layer of HfO₂, less this stack's.", "check_against_measurements": "This method missed its check: for six elements, differences between mean shifts were 0.32 V off, where 0.25 was allowed and predicting no change gives 0.44. That supports a large change's direction, and not its size. The other quantities are unchecked. No measured shift was compared for Te. Measured with Ti alone, in other stacks: about +0.25 V for 1 nm of its oxide (Maeng et al., Applied Physics Letters 96, 082905, 2010).", "limits": "There is no silicon channel, gate metal or fixed charge, and the layer was put at the interface by hand. The potentials have no explicit long-range electrostatics. PET-MAD's energies favour large dipoles more than r²SCAN's do, so it probably exaggerates differences between layers. The slab's free faces can set its gap. The melt's height is fixed by an assumed volume for each oxide, which the added thickness mostly repeats.", "note": "This is one small glass. Its step scatters from glass to glass by 0.6 to 1.2 V, depending on the layer, so only the mean of many is a prediction. A state's shares are as the DFT code divides it among the atoms, and another division would give other shares.", "zero_of_the_shifts": "The blank only adds HfO₂ to HfO₂, which should shift nothing, yet its vacuum step lies 0.26 ± 0.05 V from that of the stack with no layer, for an unknown cause. So the zero of these shifts is unsure by about that much, and those from the blank were mostly more negative than the measured ones.", "threshold_shift_of_all_cells_V": {"mean": -0.373, "standard_error": 0.063, "cells": 126, "mean_from_the_stack_with_no_layer": -0.104}, "r2SCAN": {"vacuum_step_hafnia_less_silica_eV": -1.086, "slab_gap_eV": 3.111, "highest_filled_state_shares": {"Si": 0.01, "O": 0.93, "Hf": 0.02, "Te": 0.01, "Ti": 0.04}, "lowest_empty_state_shares": {"Si": 0.02, "O": 0.19, "Hf": 0.0, "Te": 0.0, "Ti": 0.79}, "threshold_shift_V": 0.125, "largest_force_left_eV_per_angstrom": 0.082, "dopants": {"Te": {"effective_coordination_number": 3.0, "oxygen_bond_angstrom": 1.888, "share_of_its_oxygens_on_Si": 0.5, "share_of_its_oxygens_on_Hf": 0.33}, "Ti": {"effective_coordination_number": 4.54, "oxygen_bond_angstrom": 1.887, "share_of_its_oxygens_on_Si": 0.35, "share_of_its_oxygens_on_Hf": 0.52}}, "Si_O_Si_bridges": 42, "oxygens_on_one_Si": 12, "O_O_bonds": 0}, "structure_from_the_learned_potentials": {"cell_angstrom": [10.5, 10.5, 29.0], "elements": "Si O Si O O Si Si O Si O O O O Si O Si O O O O Si O Si O O Si Si Si O O O O Si O O Si O O O Si O O O Si O Si O O O O O O O Si Si O O O O O O O Si Si Si O Si O O Si O O Hf Hf Hf Hf Hf O O O Hf Hf O Hf Hf O O O O O O Hf O O O O O O Hf Hf O Hf O O O O O O Hf O O O Hf O Hf O Hf Hf O O O O O Hf O Hf O O O O O Hf Hf O Hf Hf O O O O O O O O O O O O Te O Ti Ti O Ti O Ti O O O O Ti O Ti Te O O O O", "tags": "111100101001000000000101111000010101001010100010101100110001111111110011222122222111221121121212111112121112121222121121221212121221122121112122111111111111111111111111", "positions_angstrom": [[7.345, 4.839, 8.935], [8.844, 5.125, 9.381], [2.715, 3.149, 12.495], [2.845, 2.895, 14.09], [0.617, 8.298, 5.638], [5.634, 7.336, 8.319], [7.199, 3.561, 11.672], [6.863, 6.361, 8.769], [7.406, 4.335, 14.271], [8.092, 10.269, 7.715], [0.619, 5.64, 5.774], [4.895, 7.973, 9.583], [3.835, 1.949, 5.148], [0.667, 4.243, 6.604], [4.625, 6.351, 7.493], [8.202, 0.136, 6.12], [4.425, 3.103, 7.39], [7.179, 9.641, 5.308], [0.771, 4.534, 8.203], [8.822, 2.155, 8.349], [4.677, 1.736, 8.228], [6.695, 3.96, 10.165], [8.435, 2.931, 6.982], [2.229, 8.641, 9.681], [9.793, 1.207, 12.242], [2.724, 5.912, 11.611], [3.339, 0.893, 10.66], [1.352, 7.004, 6.234], [7.817, 1.752, 5.997], [5.42, 7.312, 5.147], [9.778, 3.491, 6.282], [10.375, 9.861, 10.227], [3.579, 0.453, 5.791], [1.542, 6.065, 12.745], [2.006, 3.444, 6.172], [3.645, 8.456, 10.483], [9.753, 10.49, 5.64], [1.272, 7.04, 7.868], [3.52, 7.342, 11.665], [5.799, 8.831, 5.713], [4.011, 9.955, 10.996], [2.869, 7.014, 5.686], [3.344, 1.692, 12.064], [7.788, 0.97, 8.763], [6.238, 1.427, 8.552], [0.658, 9.84, 6.136], [3.488, 4.521, 12.059], [2.009, 0.063, 5.581], [0.236, 6.181, 10.337], [0.725, 9.852, 7.745], [8.088, 0.616, 10.28], [8.999, 4.023, 11.588], [3.978, 0.544, 7.369], [3.627, 3.347, 5.994], [9.284, 0.044, 11.217], [1.963, 0.687, 9.831], [5.976, 8.555, 7.306], [4.214, 4.76, 5.395], [7.401, 4.099, 7.505], [0.326, 6.345, 15.288], [8.67, 9.214, 11.867], [4.115, 1.92, 9.706], [9.328, 5.583, 10.842], [1.207, 5.877, 9.048], [1.246, 5.502, 14.271], [6.923, 2.117, 12.289], [1.187, 9.858, 9.314], [8.55, 3.12, 14.061], [4.566, 9.791, 5.23], [4.319, 6.324, 5.89], [0.442, 4.101, 14.065], [2.542, 5.7, 9.972], [6.888, 4.435, 22.322], [9.475, 2.681, 23.42], [4.224, 9.684, 23.413], [2.658, 4.299, 18.579], [9.477, 9.681, 23.418], [8.328, 0.935, 23.846], [5.478, 6.182, 21.837], [2.757, 6.184, 22.032], [1.641, 4.434, 22.324], [7.99, 7.97, 18.467], [6.663, 7.893, 20.191], [10.418, 2.717, 19.699], [9.474, 6.18, 23.419], [5.519, 4.437, 23.796], [9.097, 9.774, 18.034], [1.344, 4.376, 20.219], [0.268, 7.936, 23.786], [9.255, 0.906, 19.959], [6.713, 4.432, 20.219], [1.641, 7.935, 22.316], [9.072, 2.587, 18.182], [8.327, 4.434, 23.848], [4.217, 7.721, 19.631], [0.268, 4.43, 23.794], [7.001, 6.098, 18.286], [3.726, 2.239, 19.067], [2.645, 7.993, 18.348], [2.406, 0.969, 18.341], [3.621, 3.691, 16.8], [6.89, 7.929, 22.318], [1.408, 8.014, 20.093], [2.754, 2.686, 22.036], [6.383, 0.946, 20.084], [1.3, 2.76, 18.199], [6.614, 9.611, 18.251], [0.23, 2.676, 21.838], [5.46, 2.836, 19.76], [8.009, 6.18, 22.026], [4.205, 4.578, 19.811], [5.475, 2.692, 21.837], [6.891, 0.934, 22.318], [2.754, 9.685, 22.025], [10.435, 9.719, 19.672], [5.517, 0.936, 23.785], [7.849, 0.946, 18.347], [5.344, 9.513, 19.733], [8.328, 7.927, 23.846], [9.379, 4.598, 19.584], [8.003, 2.686, 22.031], [3.078, 7.938, 23.843], [1.325, 0.911, 20.124], [4.225, 2.686, 23.422], [1.705, 6.104, 18.352], [1.638, 0.934, 22.318], [2.422, 10.194, 14.116], [3.078, 0.933, 23.844], [9.661, 6.834, 17.84], [0.226, 9.685, 21.832], [5.518, 7.935, 23.789], [6.986, 1.51, 14.358], [5.508, 6.133, 19.634], [3.077, 4.438, 23.853], [4.226, 6.185, 23.422], [0.092, 6.281, 19.627], [5.477, 9.68, 21.83], [1.217, 3.152, 11.866], [6.639, 2.811, 18.15], [7.992, 8.037, 16.389], [0.233, 6.18, 21.839], [10.42, 9.964, 15.566], [0.268, 0.929, 23.792], [8.001, 9.682, 22.036], [8.719, 4.754, 16.724], [6.755, 4.655, 12.766], [2.718, 5.564, 15.007], [7.837, 5.819, 14.696], [7.875, 8.016, 13.057], [2.632, 0.822, 16.299], [1.706, 9.701, 15.75], [3.36, 1.176, 14.562], [9.355, 7.983, 20.015], [9.142, 6.462, 15.971], [6.33, 3.438, 15.083], [10.122, 2.987, 12.812], [7.647, 10.041, 14.132], [1.268, 9.688, 18.059], [3.723, 9.962, 18.704], [8.6, 6.604, 11.808], [8.036, 4.233, 18.248], [4.162, 6.125, 17.595], [8.655, 9.662, 15.692], [4.334, 5.157, 15.92], [2.603, 8.278, 16.357], [7.833, 0.839, 16.23], [9.252, 8.004, 14.287], [5.11, 0.948, 14.536]]}, "structure_after_r2SCAN": {"cell_angstrom": [10.5, 10.5, 29.0], "elements": "Si O Si O O Si Si O Si O O O O Si O Si O O O O Si O Si O O Si Si Si O O O O Si O O Si O O O Si O O O Si O Si O O O O O O O Si Si O O O O O O O Si Si Si O Si O O Si O O Hf Hf Hf Hf Hf O O O Hf Hf O Hf Hf O O O O O O Hf O O O O O O Hf Hf O Hf O O O O O O Hf O O O Hf O Hf O Hf Hf O O O O O Hf O Hf O O O O O Hf Hf O Hf Hf O O O O O O O O O O O O Te O Ti Ti O Ti O Ti O O O O Ti O Ti Te O O O O", "tags": "111100101001000000000101111000010101001010100010101100110001111111110011222122222111221121121212111112121112121222121121221212121221122121112122111111111111111111111111", "positions_angstrom": [[7.339, 4.842, 8.917], [8.841, 5.12, 9.352], [2.62, 3.188, 12.444], [2.761, 2.967, 14.04], [0.617, 8.298, 5.638], [5.634, 7.336, 8.319], [7.159, 3.595, 11.618], [6.863, 6.361, 8.769], [7.274, 4.433, 14.181], [8.092, 10.269, 7.715], [0.619, 5.64, 5.774], [4.875, 7.967, 9.583], [3.835, 1.949, 5.148], [0.667, 4.243, 6.604], [4.625, 6.351, 7.493], [8.202, 0.136, 6.12], [4.425, 3.103, 7.39], [7.179, 9.641, 5.308], [0.771, 4.534, 8.203], [8.822, 2.155, 8.349], [4.677, 1.736, 8.228], [6.669, 3.954, 10.108], [8.435, 2.931, 6.982], [2.209, 8.66, 9.683], [9.731, 1.233, 12.276], [2.669, 5.928, 11.589], [3.338, 0.908, 10.644], [1.352, 7.004, 6.234], [7.817, 1.752, 5.997], [5.42, 7.312, 5.147], [9.778, 3.491, 6.282], [10.394, 9.968, 10.219], [3.579, 0.453, 5.791], [1.446, 6.058, 12.684], [2.006, 3.444, 6.172], [3.624, 8.469, 10.478], [9.753, 10.49, 5.64], [1.272, 7.04, 7.868], [3.465, 7.357, 11.661], [5.799, 8.831, 5.713], [4.005, 9.967, 10.995], [2.869, 7.014, 5.686], [3.241, 1.714, 12.041], [7.788, 0.97, 8.763], [6.238, 1.427, 8.552], [0.658, 9.84, 6.136], [3.434, 4.54, 12.025], [2.009, 0.063, 5.581], [0.197, 6.223, 10.304], [0.725, 9.852, 7.745], [8.067, 0.613, 10.284], [8.949, 4.056, 11.562], [3.978, 0.544, 7.369], [3.627, 3.347, 5.994], [9.279, 0.075, 11.22], [2.002, 0.72, 9.756], [5.976, 8.555, 7.306], [4.214, 4.76, 5.395], [7.401, 4.099, 7.505], [0.166, 6.387, 15.178], [8.751, 9.193, 11.84], [4.15, 1.931, 9.721], [9.303, 5.599, 10.812], [1.181, 5.884, 9.038], [1.136, 5.541, 14.224], [6.845, 2.156, 12.218], [1.193, 9.893, 9.303], [8.439, 3.237, 13.994], [4.566, 9.791, 5.23], [4.319, 6.324, 5.89], [0.382, 4.107, 14.07], [2.509, 5.709, 9.956], [6.695, 4.6, 22.166], [9.282, 2.846, 23.265], [4.032, 9.849, 23.258], [2.48, 4.452, 18.438], [9.284, 9.846, 23.262], [8.135, 1.1, 23.69], [5.286, 6.347, 21.682], [2.564, 6.348, 21.877], [1.448, 4.6, 22.169], [7.803, 8.123, 18.326], [6.483, 8.06, 20.034], [10.243, 2.873, 19.539], [9.281, 6.345, 23.264], [5.326, 4.602, 23.641], [8.925, 9.904, 17.879], [1.162, 4.533, 20.065], [0.076, 8.101, 23.631], [9.072, 1.053, 19.799], [6.535, 4.588, 20.053], [1.448, 8.1, 22.161], [8.893, 2.748, 18.04], [8.134, 4.6, 23.693], [4.04, 7.895, 19.505], [0.075, 4.595, 23.639], [6.816, 6.257, 18.144], [3.527, 2.395, 18.958], [2.482, 8.161, 18.224], [2.231, 1.128, 18.2], [3.548, 3.849, 16.718], [6.697, 8.094, 22.163], [1.225, 8.184, 19.944], [2.561, 2.851, 21.881], [6.208, 1.105, 19.934], [1.123, 2.917, 18.035], [6.44, 9.769, 18.097], [0.037, 2.842, 21.683], [5.273, 2.993, 19.61], [7.816, 6.345, 21.871], [4.025, 4.735, 19.665], [5.283, 2.857, 21.681], [6.699, 1.099, 22.163], [2.561, 9.85, 21.869], [10.259, 9.867, 19.519], [5.324, 1.101, 23.63], [7.675, 1.1, 18.21], [5.172, 9.683, 19.581], [8.135, 8.092, 23.69], [9.206, 4.754, 19.438], [7.811, 2.851, 21.876], [2.885, 8.103, 23.688], [1.138, 1.071, 19.969], [4.032, 2.851, 23.267], [1.537, 6.268, 18.221], [1.446, 1.099, 22.163], [2.276, 10.279, 13.997], [2.885, 1.098, 23.688], [9.48, 6.967, 17.691], [0.034, 9.85, 21.677], [5.326, 8.1, 23.634], [6.853, 1.59, 14.264], [5.314, 6.298, 19.48], [2.884, 4.602, 23.698], [4.034, 6.35, 23.267], [-0.081, 6.434, 19.482], [5.284, 9.845, 21.674], [1.123, 3.208, 11.822], [6.457, 2.956, 18.001], [7.779, 8.153, 16.248], [0.041, 6.344, 21.684], [10.26, 10.086, 15.424], [0.075, 1.094, 23.637], [7.808, 9.846, 21.881], [8.487, 4.888, 16.575], [6.66, 4.712, 12.655], [2.599, 5.674, 14.959], [7.663, 5.952, 14.549], [7.808, 8.048, 12.954], [2.486, 0.935, 16.167], [1.546, 9.818, 15.628], [3.252, 1.235, 14.46], [9.176, 8.128, 19.866], [8.974, 6.592, 15.842], [6.185, 3.531, 14.963], [10.044, 3.021, 12.819], [7.541, 10.137, 14.002], [1.096, 9.838, 17.904], [3.547, 10.126, 18.565], [8.565, 6.618, 11.778], [7.838, 4.381, 18.124], [4.012, 6.3, 17.487], [8.499, 9.773, 15.586], [4.228, 5.318, 15.836], [2.444, 8.397, 16.227], [7.691, 0.967, 16.106], [9.127, 8.065, 14.239], [5.002, 0.983, 14.477]]}, "run_times": ["melt and quench of 2 cells with the learned potential PET-MAD, 64 runs (168 atoms): 2,744 to 5,994 s each on 4 vCPUs (AMD EPYC, Intel Xeon).", "r²SCAN relaxation, 128 runs (168 atoms): 97 to 1,153 s each on 16 vCPUs (AMD EPYC, Intel Xeon).", "HSE06 single point, 4 runs (168 atoms): 422 to 689 s each on 16 vCPUs (AMD EPYC, Intel Xeon)."]}